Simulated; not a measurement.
{"formula": "Ba2YMnS5", "space_group": "Cmc2_1", "property": "effective masses", "method": {"name": "r²SCAN+rVV10 without spin–orbit coupling or phonons, as the bare bands' conductivity masses, averaged over each edge's carriers at 300 K", "program": "The DFT code and BoltzTraP2 26.3.1", "known_error": "We have no test on magnets or on bands as narrow as its holes', whose masses depend strongly on the functional, and whose real carriers often hop as small polarons."}, "notes": ["A carrier's mass is the harmonic mean over directions.", "The distance to the next band is the least at one k-point, among the states within 0.1 eV of the edge.", "The masses are averaged over magnetic domains.", "The moments are held in their order, which a real crystal may have lost at 300 K. Another order, even of nearly the same energy, can halve or double a heavy mass.", "The remaining notes are on the crystal's structure and ground state.", "r²SCAN+rVV10 can choose the wrong magnetic order, or give one to a crystal that really has none."], "caution": "Some of these results are doubtful; see the notes after them.", "values": {"electron_mass_mₑ": 3.0, "electron_masses_by_direction_mₑ": {"along c": 2.1, "along a": 2.7, "along b": 5.9}, "electron_density_of_states_mass_mₑ": 4.0, "effective_density_of_conduction_states_at_300_K_per_cm3": 2e+20, "distance_to_the_next_conduction_band_of_its_spin_eV": 0.02, "hole_mass_mₑ": 5.3, "hole_masses_by_direction_mₑ": {"along a": 2.5, "along b": 8.9, "along c": 17}, "hole_density_of_states_mass_mₑ": 6.6, "effective_density_of_valence_states_at_300_K_per_cm3": 4.3e+20, "distance_to_the_next_valence_band_of_its_spin_eV": 0.0}, "structure": {"cell": {"a": 4.165, "b": 17.641, "c": 12.661}, "sites": [["Ba", "4a", 0, 0.1226, 0], ["Ba", "4a", 0, 0.1282, 0.3543], ["Y", "4a", 0, 0.1974, 0.6644], ["Mn", "4a", 0, 0.4459, 0.2566], ["S", "4a", 0, 0.0326, 0.6814], ["S", "4a", 0, 0.3078, 0.0262], ["S", "4a", 0, 0.3172, 0.3136], ["S", "4a", 0, 0.3448, 0.6761], ["S", "4a", 0, 0.5005, 0.4137]], "relaxed_in": "r²SCAN+rVV10", "starting_structure": "a calculated one from the Alexandria database"}, "ground_state": {"method": "r²SCAN+rVV10", "program": "dft", "energy_above_hull_meV_per_atom": 57, "magnetic_order": "antiferromagnetic"}, "notes_on_the_results": {"notes": ["The gap of these bands, 0.26 eV, is well under HSE06's, 0.90, but HSE06 can overstate the gaps of such compounds, so either may be the nearer.", "The real crystal may be a metal, without these band edges.", "The magnetic cell is twice as large as the crystal's primitive cell. That folds the bands, so the next band can be the same one, brought from another wavevector.", "The remaining notes are on the crystal's structure and ground state.", "Against the structure on which the magnetic orders were first compared, the lowest one's relaxation shifts atoms by up to 0.10 Å.", "Calculated moments can open a gap as narrow as this crystal's in one that is really a metal, as r²SCAN's do in TaSe₂, though a real gap may also be wider."]}, "run_times": {"this_property": ["r²SCAN+rVV10 single point with band energies, 8 runs (36 atoms, 96 k-points, spin-polarised): from 1.9 min (bands at 1 k-point) to 9.9 min (bands at 250 k-points) on 16 vCPUs (AMD EPYC), summing to 51 min.", "BoltzTraP2, band interpolation and Boltzmann transport (36 atoms, 10 bands, 406 irreducible k-points): 3 s on 4 vCPUs (AMD EPYC).", "Together these used 14 vCPU-hours."]}}